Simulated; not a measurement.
{"formula": "RbAuBrCl2", "space_group": "C2/m", "property": "relaxed structure and formation energy", "method": {"name": "r²SCAN+rVV10", "program": "our DFT code"}, "notes": ["The values with spin–orbit coupling rest on a further run, with no atom moved. All the others leave it out.", "The hull is built from a list of measured and predicted phases of these elements, in the same method. Most of those were relaxed by a learned potential and then loosely by DFT, which in a few left the potential's cell as it was.", "In our tests the cohesive energies of 22 transition metals missed by 0.4 eV per atom on average, and a compound carries its elements' errors in proportion.", "A label such as Au1 counts that element's sites, in the structure's order.", "The formation energy is relative to bcc Rb, fcc Au, solid Br₂ and Cl₂ molecules.", "Our list of phases has no other structure of this formula, so none was compared."], "caution": "Some of these results are doubtful; see the notes after them.", "values": {"formation_energy_eV_per_atom": -1.15, "energy_above_hull_meV_per_atom": 10, "cohesive_energy_eV_per_atom": 2.9, "band_gap_eV": 0.66, "gap_is_direct": false, "least_direct_gap_eV": 0.74, "density_g_per_cm3": 4.82, "volume_Å3_per_atom": 29.82, "magnetic_order": "none", "formation_energy_with_spin_orbit_eV_per_atom": -1.148, "band_gap_with_spin_orbit_eV": 0.62, "least_direct_gap_with_spin_orbit_eV": 0.7, "dimensions_of_bonding": 3, "is_polar": false, "nearest_neighbours_Å": {"Au–Cl": 2.34, "Au–Br": 2.43, "Rb–Cl": 3.42}, "neighbours": {"Rb": "6 Cl (2 at 3.42, 2 at 3.47 and 2 at 3.62 Å) and 3 Br (1 at 3.45 and 2 at 3.64 Å)", "Au1": "2 Br at 2.43 Å (180° apart) and 4 Cl at 2.97 Å", "Au2": "4 Cl at 2.34 Å and 2 Br at 3.23 Å [AuCl₄ square]", "Br": "2 Au at 2.43 and 3.23 Å and 3 Rb (1 at 3.45 and 2 at 3.64 Å)", "Cl": "2 Au at 2.34 and 2.97 Å (163° apart) and 3 Rb (1 at 3.42, 1 at 3.47 and 1 at 3.62 Å)"}, "lowest_mixture_of_other_formulas": [{"formula": "RbAuCl3", "space_group": "P2_1/c", "share_of_atoms": 0.5, "formation_energy_eV_per_atom": -1.258, "structure_is_by_analogy": true}, {"formula": "RbAuBr2Cl", "space_group": "I4/mmm", "share_of_atoms": 0.5, "formation_energy_eV_per_atom": -1.06, "structure_is_from": "OQMD"}], "energy_above_that_mixture_meV_per_atom": 10}, "structure": {"cell": {"a": 12.318, "b": 7.006, "c": 7.819, "beta": 117.89}, "sites": [["Rb", "4i", 0.2274, 0, 0.7112], ["Au", "2a", 0, 0, 0], ["Au", "2d", 0, 0.5, 0.5], ["Br", "4i", 0.223, 0, 0.1486], ["Cl", "8j", 0.0335, 0.2647, 0.3179]], "relaxed_in": "r²SCAN+rVV10", "before_relaxation": {"source": "a calculated one, made by putting other elements into a structure from the Materials Project or the Crystallography Open Database and relaxing it with the learned potential PET-OMat", "space_group": "C2/m", "cell": {"a": 12.806, "b": 7.277, "c": 8.259, "beta": 116.71}, "sites": [["Rb", "4i", 0.221, 0, 0.7125], ["Au", "2a", 0, 0, 0], ["Au", "2d", 0, 0.5, 0.5], ["Br", "4i", 0.2121, 0, 0.1341], ["Cl", "8j", 0.0435, 0.2734, 0.3393]]}}, "repeats": [{"of": "relaxation and ground state", "report": ["VASP relaxed RbAuBrCl₂ again in r²SCAN+rVV10, from our DFT code's structure but with its own starting spins, with VASP's own PAW files and energies of the elements. Our DFT code's values are in brackets.", "It has space group C2/m, with a = 12.333 Å (12.318 Å), b = 7.013 Å (7.006 Å), c = 7.836 Å (7.819 Å), β = 117.93° (117.89°), and no atom shifted by more than 0.008 Å within the cell.", "Formation energy: −1.149 eV per atom (−1.150).", "Volume: 29.94 Å³ per atom (29.82).", "Gap: 0.70 eV (0.66)."], "run_times": {"this_calculation": ["The learned potential PET-OMat, finite-difference Hessian to precondition DFT's relaxation (10 atoms): 8 s on 4 vCPUs (AMD EPYC)."]}}], "notes_on_the_results": {"notes": ["DFT reaches this structure both by itself and after a learned potential has taken the relaxation's first steps. No distortion of lower symmetry was looked for, except any that an order of spins or orbitals brings, so the crystal may be unstable against one.", "With a gap as narrow as this crystal's, r²SCAN+rVV10 can put the wrong valley lowest, as it does in Ge.", "Through its 2 Br and 4 Cl, each Au shares corners with 6 Au (Au–Cl/Br–Au 156 to 163°). That count leaves out Rb.", "No moments survive from a start with parallel spins.", "The band gap is indirect, from a point near k = (0.45, 0, −0.39) to a point near k = (0, 0.5, 0). The least direct gap lies at a point near k = (0, 0.46, 0). Here k is in the reciprocal axes of the conventional cell.", "In our tests on compounds of Rh, Ir, Pd, Pt or Au with oxygen or a halogen, so narrow a gap in r²SCAN+rVV10 was typically 45 to 65% narrower than HSE06's, which may itself be too wide."], "on_the_method": {"known_error": "On compounds with a large volume per atom in our tests, it missed measured formation enthalpies by 0.06 eV per atom and volumes by 1.7% on average. Its competing phases and elements may have used any of our builds. Put on one zero, their energies agreed within 0.13 meV per atom in nine of ten, but about one magnetic run in fifty ended in another state."}}, "run_times": {"relaxation_and_ground_state": ["The learned potential PET-MAD, first guess at the structure, which DFT may not use (10 atoms): 11 s on 4 vCPUs (AMD EPYC).", "Our DFT code, r²SCAN+rVV10 single point, 3 runs (10 atoms): from 16 s (48 k-points) to 28 s (30 k-points, spin-polarised) on 4 vCPUs (Intel Xeon), summing to 62 s.", "Our DFT code, r²SCAN+rVV10 single point, 2 runs (10 atoms): 6 s (6×6×6 k-mesh) and 6 s (135 k-points) on 16 vCPUs (AMD EPYC).", "Our DFT code, r²SCAN+rVV10 relaxation, 2 runs (10 atoms): 7 s (3×3×3 k-mesh, 5 steps) and 13 s (60 k-points, 9 steps) on 16 vCPUs (AMD EPYC).", "Our DFT code, r²SCAN+rVV10 single point with band energies, 2 runs (10 atoms, 100 k-points): 11 s (bands at 20 k-points) and 24 s (bands at 116 k-points) on 16 vCPUs (Intel Xeon).", "Our DFT code, r²SCAN+rVV10 single point with band energies (10 atoms, 100 k-points, bands at 11 k-points): 25 s on 4 vCPUs (Intel Xeon).", "Our DFT code, r²SCAN+rVV10+SOC single point with band energies (10 atoms, 48 k-points, bands at 12 k-points): 11 s on 16 vCPUs (AMD EPYC).", "Together these used 27 vCPU-minutes."]}}